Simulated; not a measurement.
{"formula": "Ba2PdAu", "space_group": "P4/mmm", "property": "relaxed structure and formation energy", "method": {"name": "r²SCAN", "program": "our DFT code", "known_error": "On alloys and other crystals with few anions or none in our tests, it missed measured formation enthalpies by 0.05 eV per atom and volumes by 1.5% on average. Its competing phases and elements may have used any of our builds. Put on one zero, their energies agreed within 0.13 meV per atom in nine of ten, but about one magnetic run in fifty ended in another state."}, "notes": ["A learned potential took the relaxation's first steps, and DFT finished it. No distortion of lower symmetry was looked for, except any that an order of spins or orbitals brings, so the crystal may be unstable against one.", "The values with spin–orbit coupling rest on a further run, with no atom moved. All the others leave it out. In our tests on six compounds, our DFT code and VASP differed by 0.01 eV per atom on average in the coupling's effect on the formation energy.", "The hull is built from a list of measured and predicted phases of these elements, in the same method. Most of those were relaxed by a learned potential and then loosely by DFT, which in a few left the potential's cell as it was.", "In our tests the cohesive energies of 22 transition metals missed by 0.4 eV per atom on average, and a compound carries its elements' errors in proportion.", "The states at the Fermi level are averaged over about 0.1 eV.", "The formation energy is relative to bcc Ba, fcc Pd (ferromagnetic in r²SCAN, unlike the real metal; the moments lower that metal by about 10 meV per Pd atom) and fcc Au."], "caution": "Some of these results are doubtful; see the notes after them.", "structure": {"cell": {"a": 3.927, "c": 7.834}, "sites": [["Ba", "2g", 0, 0, 0.2409], ["Pd", "1c", 0.5, 0.5, 0], ["Au", "1d", 0.5, 0.5, 0.5]], "relaxed_in": "r²SCAN", "before_relaxation": {"source": "a calculated one from the Alexandria database", "space_group": "P4/mmm", "cell": {"a": 3.97, "c": 7.94}, "sites": [["Ba", "2g", 0, 0, 0.2412], ["Pd", "1c", 0.5, 0.5, 0], ["Au", "1d", 0.5, 0.5, 0.5]]}}, "values": {"formation_energy_eV_per_atom": -0.657, "energy_above_hull_meV_per_atom": 36, "cohesive_energy_eV_per_atom": 3.56, "band_gap_eV": 0.0, "states_at_fermi_level_per_eV_per_atom": 0.52, "unenhanced_sommerfeld_coefficient_mJ_per_K2_per_mol_of_atoms": 1.22, "density_g_per_cm3": 7.94, "volume_Å3_per_atom": 30.21, "magnetic_order": "none", "formation_energy_with_spin_orbit_eV_per_atom": -0.646, "band_gap_with_spin_orbit_eV": 0.0, "states_at_fermi_level_with_spin_orbit_per_eV_per_atom": 0.47, "dimensions_of_bonding": 3, "is_polar": false, "nearest_neighbours_Å": {"Ba–Pd": 3.36, "Ba–Au": 3.44}, "neighbours": {"Ba": "4 Pd at 3.36 Å, 4 Au at 3.44 Å and 5 Ba (1 at 3.77 and 4 at 3.93 Å)", "Pd": "8 Ba at 3.36 Å [cube]", "Au": "8 Ba at 3.44 Å"}, "shortest_distances_of_other_pairs_Å": {"Pd–Au": 3.92, "Pd–Pd": 3.93, "Au–Au": 3.93}, "lowest_mixture_of_other_formulas": [{"formula": "BaAu", "space_group": "Pnma", "share_of_atoms": 0.5, "formation_energy_eV_per_atom": -0.789, "structure_is_from": "the Materials Project"}, {"formula": "BaPd", "space_group": "P6_3/mmc", "share_of_atoms": 0.5, "formation_energy_eV_per_atom": -0.589, "structure_is_from": "the Materials Project"}], "energy_above_that_mixture_meV_per_atom": 32}, "notes_on_the_results": {"notes": ["The crystal lies 36 meV per atom above another structure of this formula, one from OQMD in space group P2_1/m. That structure has a formation energy of −0.693 eV per atom and 32.3 Å³ per atom, and is listed with 8 atoms in its primitive cell. On its own mesh of k-points, that structure's gap is zero in r²SCAN.", "No lower state came from starting with parallel spins."]}, "run_times": {"relaxation_and_ground_state": ["The learned potential PET-MAD, first guess at the structure, which DFT may not use (4 atoms): 8 s on 4 vCPUs (AMD EPYC).", "Our DFT code, r²SCAN single point, 4 runs (4 atoms): from 8 s (64 k-points, spin-polarised) to 13 s (294 k-points, spin-polarised, light settings) on 4 vCPUs (Intel Xeon), summing to 40 s.", "Our DFT code, r²SCAN relaxation (4 atoms, 294 k-points, 4 steps): 18 s on 4 vCPUs (Intel Xeon).", "Our DFT code, r²SCAN relaxation (4 atoms, 1,728 k-points, 5 steps): 17 s on 16 vCPUs (Intel Xeon).", "Our DFT code, r²SCAN single point with band energies (4 atoms, 384 k-points, bands at 186 k-points): 20 s on 4 vCPUs (Intel Xeon).", "Our DFT code, r²SCAN single point with density of states (4 atoms, 1,152 k-points): 29 s on 4 vCPUs (Intel Xeon).", "Our DFT code, r²SCAN+SOC single point with density of states (4 atoms, 1,152 k-points): 12 s on 16 vCPUs (Intel Xeon).", "Together these used 15 vCPU-minutes."]}}